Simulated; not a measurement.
{"formula": "Sr2ZnPtO6", "space_group": "R-3", "property": "relaxed structure and formation energy", "method": {"name": "r²SCAN", "program": "our DFT code", "known_error": "On oxides and halides in our tests, it missed measured formation enthalpies by 0.07 eV per atom and volumes by 1% on average. Its competing phases and elements may have used any of our builds. Put on one zero, their energies agreed within 0.13 meV per atom in nine of ten, but about one magnetic run in fifty ended in another state."}, "notes": ["A learned potential took the relaxation's first steps, and DFT finished it. No distortion of lower symmetry was looked for, except any that an order of spins or orbitals brings, so the crystal may be unstable against one.", "The values with spin–orbit coupling rest on a further run, with no atom moved and the spins started along c. All the others leave it out. In our tests on six compounds, our DFT code and VASP differed by 0.01 eV per atom on average in the coupling's effect on the formation energy.", "The hull is built from a list of measured and predicted phases of these elements, in the same method. Most of those were relaxed by a learned potential and then loosely by DFT, which in a few left the potential's cell as it was.", "In our tests the cohesive energies of 22 transition metals missed by 0.4 eV per atom on average, and a compound carries its elements' errors in proportion.", "The states at the Fermi level are averaged over about 0.1 eV.", "The formation energy is relative to fcc Sr (ferromagnetic in r²SCAN, unlike the real metal; the moments lower that metal by about 8 meV per Sr atom), hcp Zn, fcc Pt and O₂ molecules.", "Our list of phases has no other structure of this formula, so none was compared.", "Without a U, r²SCAN can turn an insulating oxide or halide with moments into a metal.", "The magnetic orders were compared without spin–orbit coupling, which is strong on Pt, and can change which is lowest.", "r²SCAN can give a metal moments that are too large, or that the real one lacks, and can choose the wrong order."], "caution": "Some of these results are doubtful; see the notes after them.", "values": {"formation_energy_eV_per_atom": -1.801, "energy_above_hull_meV_per_atom": 34, "cohesive_energy_eV_per_atom": 4.58, "band_gap_eV": 0.0, "states_at_fermi_level_per_eV_per_atom": 0.36, "unenhanced_sommerfeld_coefficient_mJ_per_K2_per_mol_of_atoms": 0.84, "density_g_per_cm3": 7.12, "volume_Å3_per_atom": 12.41, "magnetic_order": "ferromagnetic", "kind_of_order_is_decided_in_this_method": true, "net_moment_μB_per_formula_unit": 2.0, "formation_energy_with_spin_orbit_eV_per_atom": -1.822, "band_gap_with_spin_orbit_eV": 0.0, "states_at_fermi_level_with_spin_orbit_per_eV_per_atom": 0.34, "dimensions_of_bonding": 3, "is_polar": false, "nearest_neighbours_Å": {"Pt–O": 1.95, "Zn–O": 2.05, "Sr–O": 2.52}, "neighbours": {"Sr": "12 O at 2.52 to 3.12 Å [distorted SrO₁₂ cuboctahedron]", "Zn": "6 O at 2.05 Å [ZnO₆ octahedron]", "Pt": "6 O at 1.95 Å [PtO₆ octahedron]", "O": "1 Pt at 1.95 Å, 1 Zn at 2.05 Å (Pt–O–Zn 163°) and 4 Sr at 2.52 to 3.12 Å"}, "shortest_distances_of_other_pairs_Å": {"Sr–Zn": 3.37, "Sr–Pt": 3.38, "Sr–Sr": 3.96, "Zn–Pt": 3.96}, "lowest_mixture_of_other_formulas": [{"formula": "Sr3ZnPtO6", "space_group": "R-3c", "share_of_atoms": 0.629, "formation_energy_eV_per_atom": -2.246, "structure_is_from": "the Materials Project"}, {"formula": "Sr2Pt3O9", "space_group": "I23", "share_of_atoms": 0.2, "formation_energy_eV_per_atom": -1.404, "structure_is_by_analogy": true}, {"formula": "O2", "space_group": "C2/m", "share_of_atoms": 0.086, "formation_energy_eV_per_atom": -0.028, "structure_is_from": "the Materials Project"}, {"formula": "ZnO", "space_group": "P6_3mc", "share_of_atoms": 0.086, "formation_energy_eV_per_atom": -1.636, "structure_is_from": "the Materials Project"}], "energy_above_that_mixture_meV_per_atom": 34}, "structure": {"cell": {"a": 5.643, "c": 13.498}, "sites": [["Sr", "6c", 0, 0, 0.2498], ["Zn", "3a", 0, 0, 0], ["Pt", "3b", 0, 0, 0.5], ["O", "18f", 0.0101, 0.4522, 0.2488]], "relaxed_in": "r²SCAN", "before_relaxation": {"source": "a calculated one from the Open Quantum Materials Database", "space_group": "R-3", "cell": {"a": 5.683, "c": 13.489}, "sites": [["Sr", "6c", 0, 0, 0.25], ["Zn", "3a", 0, 0, 0], ["Pt", "3b", 0, 0, 0.5], ["O", "18f", 0.0094, 0.4438, 0.2496]]}}, "notes_on_the_results": {"notes": ["Through its 12 O, Sr shares faces with 6 Sr, 4 Zn and 4 Pt, and corners with 12 Sr. Through its 6 O, Zn shares faces with 8 Sr, and corners with 6 Pt. Through its 6 O, Pt shares faces with 8 Sr, and corners with 6 Zn.", "By the formula's charges, its Pt has four 5d electrons, and in an octahedron spin–orbit coupling usually leaves such an ion with no moment (J = 0). So the real crystal may well have no moments on Pt, and no order of them. In our tests K₂OsBr₆ and Ba₂YIrO₆ kept their moments even with the coupling, though both are really non-magnetic (Warzanowski et al., doi:10.1103/PhysRevB.108.125120, 2023; and Hammerath et al., arXiv:1707.06027, 2017)."]}, "run_times": {"relaxation_and_ground_state": ["The learned potential PET-MAD, first guess at the structure, which DFT may not use (10 atoms): 13 s on 4 vCPUs (Intel Xeon).", "Our DFT code, r²SCAN single point, 4 runs (10 atoms): from 8 s (4×4×4 k-mesh, spin-polarised) to 11 s (6×6×6 k-mesh, spin-polarised, light settings) on 4 vCPUs (AMD EPYC), summing to 37 s.", "Our DFT code, r²SCAN single point, 10 runs (spin-polarised): from 7 s (10 atoms, 162 k-points, light settings) to 37 s (20 atoms, 392 k-points) on 16 vCPUs (AMD EPYC), summing to 2.3 min.", "Our DFT code, r²SCAN relaxation, 2 runs (spin-polarised): 12 s (10 atoms, 7×7×7 k-mesh, 5 steps) and 1.8 min (20 atoms, 392 k-points, 9 steps) on 16 vCPUs (AMD EPYC).", "Our DFT code, r²SCAN single point (20 atoms, 32 k-points, spin-polarised): 9 s on 16 vCPUs (AMD EPYC).", "Our DFT code, r²SCAN relaxation, 2 runs (20 atoms, spin-polarised): 61 s (168 k-points, 7 steps) and 64 s (405 k-points, 2 steps) on 16 vCPUs (AMD EPYC).", "Our DFT code, r²SCAN single point with band energies, 2 runs (10 atoms, 784 k-points, spin-polarised): 16 s (bands at 7 k-points) and 23 s (bands at 294 k-points) on 16 vCPUs (AMD EPYC).", "Our DFT code, r²SCAN single point with density of states (10 atoms, 162 k-points, 1,296-point k-mesh for the density of states, spin-polarised): 14 s on 16 vCPUs (AMD EPYC).", "Our DFT code, r²SCAN+SOC single point with density of states (10 atoms, 162 k-points, 1,296-point k-mesh for the density of states): 55 s on 16 vCPUs (AMD EPYC).", "Together these used 2.3 vCPU-hours."]}}